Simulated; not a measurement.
{"formula": "ZnSc2S4", "space_group": "Fd-3m", "property": "the gap in a hybrid made for molecules, with unscreened exchange at long range", "method": {"name": "a long-range corrected hybrid, starting from the crystal as relaxed in r²SCAN", "program": "dft", "settings": {"hybrid": "LC-wPBE"}, "run_in": "LC-ωPBE", "as_run": ["The DFT code calculated the crystal as relaxed in r²SCAN, with no atom moved, in LC-ωPBE, which has no exact exchange at short range and 100% at long range, on PBE."], "in_general": "CAM-B3LYP (Yanai et al., 2004) and LC-ωPBE (Vydrov and Scuseria, 2006) lack a crystal's screening. Spin–orbit coupling and zero-point motion are left out. Allowing for those, in our tests CAM-B3LYP's gaps were 1 to 3 eV too wide in semiconductors and main-group oxides, and LC-ωPBE's 4 to 5, reaching 5 and 7 with partly filled d shells. CAM-B3LYP was within about 1 eV in alkali halides and alkaline-earth fluorides. The DFT code gives the levels and the moments. Our own scripts find the band edges, taking levels between the k-mesh's points from a like hybrid of shorter range."}, "notes": ["The DFT code calculated the crystal as relaxed in r²SCAN, with no atom moved, in LC-ωPBE, which has no exact exchange at short range and 100% at long range, on PBE."], "structure": {"origin_choice": 2, "cell": {"a": 10.491}, "sites": [["Zn", "8a", 0.125, 0.125, 0.125], ["Sc", "16d", 0.5, 0.5, 0.5], ["S", "32e", 0.2545, 0.2545, 0.2545]], "relaxed_in": "r²SCAN", "starting_structure": "a calculated one from the Materials Project"}, "values": {"band_gap_by_LC-ωPBE_in_eV": 6.27}, "notes_on_the_results": {"notes": ["Band gap (LC-ωPBE): 6.27 eV, direct, at Γ. r²SCAN's own gap is 0.93 eV, and direct."]}, "run_times": {"this_calculation": ["LC-ωPBE single point (14 atoms, 4×4×4 k-mesh): 36 s on 16 vCPUs (AMD EPYC)."]}}